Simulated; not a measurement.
{"title": "Selective deposition: the packing of a layer of butanal on amorphous Si₃N₄ with 4.3 NH₂ and 4.3 NH per nm²", "series": [{"series": "Selective deposition: a layer of butanal on each surface", "what_changes": "the surface"}, {"series": "Selective deposition: a layer of each inhibitor on amorphous Si₃N₄ with 4.3 NH₂ and 4.3 NH per nm²", "what_changes": "the inhibitor"}], "layer": "a layer of C₄H₈O from butanal, held by O–Si and C–N bonds, in which each molecule has opened one of the face's own bonds", "equation": "butanal → C₄H₈O*", "notation": "A star marks what is bound to the surface.", "method": {"slab": "The slab was cut from a glass that learned NEP potentials quenched from the melt, and that r²SCAN+rVV10 relaxed to zero stress. Its lower part is held, and the cut bonds there are capped with H. The learned PET-MAD-S 1.6 annealed both the glass and the slab's top, and r²SCAN+rVV10 then chose among several forms. For this record DFT relaxed all but the 39 held atoms of the slab's 105 (Si₃₁N₄₆H₂₈), in a periodic cell of 10.73 by 10.87 Å at 87° (1.16 nm²) that is 27.5 Å high.", "dft": "Plane-wave PAW DFT, with a cutoff of 540 eV (around which the plane waves fade out), the Γ point alone, Gaussian smearing of 0.01 eV and a dipole correction. Each gas is one molecule in a box, at the same cutoff. Structures were converged on r²SCAN+rVV10's own forces, nearly always to 0.04 eV/Å, and to 0.1 unless a doubt says otherwise, by our optimiser, in which a learned potential only chooses the next point. Each energy is then a single point with a search for lower electronic states, magnetic ones included. The values in HSE06-D3(BJ), optB88-vdW, rev-vdW-DF2 and ωB97M-V are such single points on r²SCAN+rVV10's structures, and not those methods' own minima or saddles.", "form": "Its form is the product of a first reaction on the clean face: a reaction in which the face's Si–N bond parts. Each molecule adds across a bond of the face's, which opens. The first takes the best of those, which may be a strained one.", "search": "Molecules were added one at a time, from 189 starts in all, which the potential PET-MAD (PET-MAD-S 1.6, learned from r²SCAN without spin), with D3(BJ) added, relaxed and ranked. In that search each took the lowest site that was left, and the earlier ones kept theirs, though DFT may have preferred other sites at each coverage. The best were also annealed from 450 K with a second learned potential. At each listed coverage DFT took a few steps from the best few of each search, and relaxed the lowest. A lower packing may exist."}, "known_errors": ["This method's transition states missed our check against measurements: r²SCAN+rVV10 put 18 of 19, mostly of small molecules on silicon and metals, lower against the gas than experiments do, and was off by 0.38 eV on average (76% of their mean size, or 3.7 decades in a rate at 250 °C), and rev-vdW-DF2 by 0.30 eV (59%). A second check judged r²SCAN+rVV10's mean errors by pass marks that we fixed beforehand. Its measurements are mostly of small molecules, and its desorptions mostly of weakly bound ones, near 200 K. The 55 free-energy barriers to desorption from metals were 22% off, mostly too high, which passes, but is no better than guessing one value for all (rev-vdW-DF2 was 30% off, mostly too low, and misses). Without Au and Ag r²SCAN+rVV10's error is 32%, which would miss. The 31 on bare oxides and graphite were 18% off, which passes (rev-vdW-DF2 was 29% off, and misses). The 20 prefactors of desorption were 1.5 decades off, mostly too high, which only just passes, but is no better than guessing one value for all. The 16 free-energy barriers to a first reaction on metals were 26% off, mostly too low, which misses (rev-vdW-DF2 was 26% off, mostly too low, and misses). The 14 free-energy barriers to a layer's decomposition on metals were 51% off, mostly too high, which misses, and is no better than guessing one value for all (rev-vdW-DF2 was 50% off, and misses). The worst was four times too high, in a perfect layer that left its fragments no free site, and 3 more layers gave no value. The 10 chances that a precursor reacts at a collision were 4.2 decades off, too high in 8, which misses, and is no better than guessing one value for all (rev-vdW-DF2 was 4.0 decades off, too high in 8, and misses). About half of those references are our estimates from the dose that saturates a face, whereas the calculation is for its best site. The 12 chances that H₂ or CH₄ reacts at a collision with a metal were 1.6 decades off, too high in 12, which passes (rev-vdW-DF2 was 1.0 decades off, too high in 10, and passes). The 43 full layers' densities were 27% off, which misses. On metals the outcome was right for 42 of 43 molecules that react on heating, and 18 of 27 that leave whole, which misses. Another 5 of its slowest cases hadn't ended. No rate was checked for a precursor of Mo, Ru or Hf, on a native oxide, or for any precursor on a layer.", "Of 30 random early layers that were searched again, twice as hard and from another seed, 28 (nine on conductors) were compared in r²SCAN+rVV10, as the other two had since been given another form. The full layer's count changed in 10 (36%), by one molecule in seven and by two in three, so its density is rough. At the same coverage the mean energy of adding moved by 0.05 eV on average (4% of its mean size), either way. The first molecule's moved by over 0.1 eV in five, and by 0.69 eV (32%) at most.", "This is one patch of 1.2 nm² of one glass, whose sites differ from each other and from other patches'. Its top has tetrahedra that share an edge, which may be unusually reactive.", "Every molecule takes one form, that of the first on the clean face, and counts only if it lies about as close to the face as that. Later reactions, such as further bonds to the face or cross-links, are left out, as are the barriers to adding each molecule. The cell holds a whole number of molecules, so the density comes in steps of 0.86 per nm². A real layer has disorder and gaps that so small a cell can't show.", "Energies are electronic ones, extrapolated to no smearing, with no zero-point, thermal or entropy terms and no spin–orbit coupling. They hold for this slab and coverage, and the slab's size wasn't varied for this case.", "These are calculated steps on ideal slabs, and no forecast of whether or where a film grows, even where the methods agree. A rule that we built on such steps called 22 of 50 published cases of selective deposition rightly (44%), where always saying “no selectivity” gets 25.", "The Si₃N₄ slab isn't in its lowest form. The values here count from the slab as it was prepared, unless they say otherwise."], "doubts": ["Some of these results are doubtful; see the notes after them."], "coverages": {"about": "An energy of adding is the equation's, for each molecule that was added since the row before, and is negative where that is favourable. Heights are those of each molecule's top atom above the clean face's four highest heavy atoms. The hidden share and the widest opening (a circle's diameter) are of the molecules' van der Waals spheres, seen from straight above. The spacing is the mean distance to the nearest molecule's foot. Charges are Bader's, for each molecule's largest fragment. All but the energies are r²SCAN+rVV10's.", "in_order": [{"molecules": 0, "per_nm2": 0.0, "protons_on_the_face": {"N–H": 15}, "dipole_e_Å": 0.48, "levels_from_the_vacuum_eV": {"highest_filled": -4.53, "lowest_empty": -0.76}}, {"per_nm2": 0.9, "is": "the full layer", "bonds_to_the_face": {"C–N": {"mean_Å": 1.43}, "O–Si": {"mean_Å": 1.67}}, "heights_Å": [5.4], "spacing_Å": 10.7, "hidden_share": 0.18, "widest_opening_Å": 9.6, "charge_e": -0.48, "protons_on_the_face": {"N–H": 15}, "dipole_e_Å": 0.37, "levels_from_the_vacuum_eV": {"highest_filled": -4.72, "lowest_empty": -0.81}}, {"molecules": 2, "per_nm2": 1.7, "is": "one more than the full layer", "bonds_to_the_face": {"C–N": {"mean_Å": 1.44}, "O–Si": {"mean_Å": 1.64}}, "heights_Å": [3.3, 3.7], "spacing_Å": 2.5, "hidden_share": 0.46, "widest_opening_Å": 5.9, "charge_e": -0.5, "protons_on_the_face": {"N–H": 15}, "dipole_e_Å": 0.33, "levels_from_the_vacuum_eV": {"highest_filled": -4.81, "lowest_empty": -0.82}}]}, "full_layer": {"criterion": "By our own criterion the layer is full once further molecules would each gain over 0.5 eV less than the first, on average. That is the least limit that we use.", "per_nm2": 0.9, "count_by_each_method_among_the_listed_coverages": {"r²SCAN+rVV10": 1, "rev-vdW-DF2": 1, "optB88-vdW": 2, "HSE06-D3(BJ)": 1, "ωB97M-V": 1}}, "values": [{"quantity": "the energy of adding the first molecule", "eV": {"r²SCAN+rVV10": -1.64, "rev-vdW-DF2": -1.47, "optB88-vdW": -1.55, "HSE06-D3(BJ)": -1.67, "ωB97M-V": -1.63}, "agreement": "The slab's 5 methods with dispersion agree on the sign, and span 0.20 eV, or 12% of r²SCAN+rVV10's value."}], "structure": {"about": "The full layer as r²SCAN+rVV10 relaxed it, in Å, without the hydrogens on carbon. The vacuum lies along +z.", "cell_in_the_plane": [[10.73, 0.0], [0.59, 10.85]], "molecules": ["C 12.16 7.83 18.80; C 12.29 8.56 17.47; C 11.31 8.04 16.42; C 11.44 8.75 15.09; O 10.38 8.31 14.23"], "atoms_of_the_face_that_they_are_bonded_to": "Si 10.49 8.51 12.58; N 1.98 8.52 14.46"}, "notes_on_the_results": {"doubts": ["By r²SCAN+rVV10 this form wouldn't be taken up in 100 s at 100 Pa and then stay for a second, between 100 and 300 °C, so the layer may not form.", "The layer that we call full hides 18% of the face, not counting the face's own groups, and has an opening 9.6 Å wide. One more molecule can be added, and only our criterion on its energy stops the layer there."]}, "run_times": ["search for a layer's packing with the learned potential PET-MAD and D3(BJ), 4 runs (118 to 157 atoms): 469 to 768 s each on 32 vCPUs (AMD EPYC, Intel Xeon).", "r²SCAN+rVV10 relaxation, with the learned potential PET-MAD choosing the steps, 2 runs (105 atoms): 14 to 99 s each on 16 vCPUs (AMD EPYC).", "r²SCAN+rVV10 single point, with a search for lower electronic states, 6 runs (105 to 157 atoms): 32 to 168 s each on 16 vCPUs (AMD EPYC, Intel Xeon).", "anneals by molecular dynamics, and relaxations with a learned potential, and not DFT, 4 runs (118 to 157 atoms): 110 to 134 s each on one shared H100.", "r²SCAN+rVV10 start of a relaxation, with the learned potential PET-MAD choosing the steps, 20 runs (118 to 157 atoms): 32 to 176 s each on 16 vCPUs (AMD EPYC, Intel Xeon).", "r²SCAN+rVV10 relaxation of a molecule in the DFT code, with the learned potential PET-MAD choosing the steps (13 atoms): 26 s on 8 vCPUs (AMD EPYC).", "r²SCAN+rVV10 single point of a molecule in the DFT code, with a search for lower electronic states (13 atoms): 25 s on 8 vCPUs (AMD EPYC).", "rev-vdW-DF2 single point, with a search for lower electronic states, 4 runs (105 to 131 atoms): 25 to 47 s each on 16 vCPUs (AMD EPYC, Intel Xeon).", "optB88-vdW single point, with a search for lower electronic states, 4 runs (105 to 131 atoms): 31 to 50 s each on 16 vCPUs (AMD EPYC).", "HSE06-D3(BJ) single point, with a search for lower electronic states, 4 runs (105 to 131 atoms): 15 to 18 s each on one H200.", "ωB97M-V single point, with a search for lower electronic states, 4 runs (105 to 131 atoms): 20 to 34 s each on one H200.", "rev-vdW-DF2 single point of a molecule in the DFT code, with a search for lower electronic states (13 atoms): 36 s on 8 vCPUs (AMD EPYC).", "optB88-vdW single point of a molecule in the DFT code, with a search for lower electronic states (13 atoms): 39 s on 8 vCPUs (AMD EPYC).", "HSE06-D3(BJ) single point of a molecule in the DFT code, with a search for lower electronic states (13 atoms): 35 s on 8 vCPUs (Intel Xeon).", "ωB97M-V single point of a molecule in the DFT code, with a search for lower electronic states (13 atoms): 126 s on 8 vCPUs (AMD EPYC)."]}